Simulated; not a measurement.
{"formula": "KLiPO3F·H2O", "space_group": "P2_1/c", "property": "elastic stiffness", "method": {"name": "r²SCAN, from the stresses under strains of about 1% with the atoms relaxed, at 0 K", "program": "dft", "known_error": "In our tests of r²SCAN on semiconductors and insulators without moments, the bulk modulus was typically 6% from the measured one (167 crystals), and the shear modulus 4%, mostly too high (57)."}, "notes": ["The constants are the independent ones, in Voigt's notation, with x along a and y in the plane of a and b.", "The first three moduli are a polycrystal's, as Hill's means of Reuss's and Voigt's bounds, and they give the sound speeds and the Debye temperature. The hydrostatic bulk modulus is a single crystal's, in the limit of zero pressure. The minimum conductivity is Cahill's estimate of what vibrations alone would carry in the same solid fully disordered, at high temperature, and isn't the crystal's.", "An elastically stable crystal can still have unstable vibrations.", "The remaining notes are on the crystal's structure and ground state.", "The gap in r²SCAN is typically 20 to 30% too narrow, by our tests."], "values": {"bulk_modulus_GPa": 33.8, "shear_modulus_GPa": 14.5, "young_modulus_GPa": 38.1, "poisson_ratio": 0.31, "elastically_stable": true, "elastic_constants_GPa": {"C11": 55.4, "C12": 21.3, "C13": 19.2, "C22": 52.1, "C23": 25.5, "C33": 67.9, "C44": 20.8, "C55": 12.6, "C66": 8.8, "C15": -2.1, "C25": 2.5, "C35": 6.4, "C46": -3.3}, "density_g_per_cm3": 2.29, "hydrostatic_bulk_modulus_GPa": 33.5, "bulk_modulus_bounds_GPa": [33.5, 34.2], "shear_modulus_bounds_GPa": [13.3, 15.7], "universal_anisotropy_index": 0.93, "bulk_over_shear_modulus": 2.33, "young_moduli_along_x_y_z_GPa": [44.0, 38.4, 51.1], "linear_compressibilities_along_x_y_z_per_TPa": [10.9, 11.1, 7.9], "longitudinal_sound_speed_km_per_s": 4.82, "transverse_sound_speed_km_per_s": 2.52, "mean_sound_speed_km_per_s": 2.82, "debye_temperature_K": 369, "minimum_lattice_thermal_conductivity_W_per_m_K": 1.1}, "structure": {"cell": {"a": 5.392, "b": 7.406, "c": 12.427, "beta": 108.9}, "sites": [["K", "4e", 0.1637, 0.2232, 0.3436], ["Li", "4e", 0.3193, 0.0406, 0.6371], ["H", "4e", 0.3607, 0.5945, 0.6586], ["H", "4e", 0.456, 0.1038, 0.1581], ["P", "4e", 0.2418, 0.727, 0.9492], ["O", "4e", 0.019, 0.6245, 0.8671], ["O", "4e", 0.2694, 0.704, 0.0739], ["O", "4e", 0.4452, 0.005, 0.209], ["O", "4e", 0.5008, 0.7118, 0.9265], ["F", "4e", 0.1633, 0.5647, 0.4241]], "relaxed_in": "r²SCAN", "starting_structure": "a calculated one from the Materials Project"}, "ground_state": {"method": "r²SCAN", "program": "dft", "energy_above_hull_meV_per_atom": 36, "magnetic_order": "none"}, "run_times": {"this_property": ["r²SCAN relaxation in a fixed cell for the elastic constants, 9 runs (40 atoms, 40 k-points): from 14 s (2 steps) to 33 s (7 steps) on 16 vCPUs (AMD EPYC), summing to 4.1 min."]}}